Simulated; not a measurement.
{"formula": "RbAu(SeO4)2", "space_group": "C2/m", "property": "lattice thermal conductivity", "of": {"temperature_K": 600}, "method": {"name": "the phonons' Boltzmann equation with three-phonon, four-phonon and isotope scattering, and wave-like tunnelling between branches, on forces from r²SCAN", "program": "The DFT code, phono3py 4.13 and FourPhonon 1.3, with our own scripts for the force constants", "known_error": "In our tests near 300 K, some in PBEsol, crystals that were too anharmonic for this method or had imaginary modes came out at 0.3 to 4 times the measured value."}, "notes": ["An element's sites are numbered in the order in which the structure lists them.", "Wavevectors q are in the reciprocal axes of the conventional cell.", "The values leave out spin–orbit coupling.", "The remaining notes are on the crystal's structure and ground state.", "In our tests on compounds of Rh, Ir, Pd, Pt or Au with oxygen or a halogen, the gap in r²SCAN was typically 30 to 50% narrower than HSE06's, which may itself be too wide."], "caution": "Some of these results are doubtful; see the notes after them.", "values": {"conductivity_W_per_m_K": null}, "structure": {"cell": {"a": 10.772, "b": 5.27, "c": 7.485, "beta": 116.6}, "sites": [["Rb", "2a", 0, 0, 0], ["Au", "2d", 0, 0.5, 0.5], ["Se", "4i", 0.1991, 0, 0.6552], ["O", "4i", 0.1739, 0, 0.4264], ["O", "4i", 0.3557, 0, 0.8302], ["O", "8j", 0.117, 0.2486, 0.7062]], "relaxed_in": "r²SCAN", "starting_structure": "a measured one from the Crystallography Open Database"}, "ground_state": {"method": "r²SCAN", "program": "dft", "energy_above_hull_meV_per_atom": 0, "magnetic_order": "none"}, "notes_on_the_results": {"notes": ["The conductivity isn't settled, since the calculation gives its phonons a mean width of 16.3% of their frequencies, counting none as over 100%, which is too wide for the method, whose limit is 8%. That width may be the method's error, since the crystal has stiff bonds, with phonons up to 994 cm⁻¹, and where such bonds swing, as in a molecular ion, this method can overstate four-phonon scattering. Without four-phonon scattering, whose calculated rates are unsure once they are so high, the mean width would be 6.5%. The fitted force constants give no imaginary phonon.", "The solution itself came to 0.75 W/(m K), as a mean over directions. That and the figures below may be far off, and count as no values. In our tests, crystals that were too anharmonic mostly came out at 0.4 to 0.9 times their measured conductivities, but CuI at 4 times. The force constants were fitted to the forces in 118 randomly displaced supercells, with Born charges found by perturbation theory with r²SCAN.", "By direction, the solution came to 0.49 W/(m K) along a, 1.29 along b and 0.39 along c, and its principal values are 0.38, 0.58 and 1.29. The lowest lies 14° from c.", "The heat capacity is 2.38 MJ/(m³ K). In displacements as large as classical thermal motion's, the cubic forces are 22% of the harmonic ones. The strongest bonds set that figure, which says little of a loosely held atom. Over all the modes, most of which carry little heat, the phonons' widths are on average 16.3% of their frequencies, and would be 6.5% without four-phonon scattering. Four-phonon collisions make 42% of the scattering of those that carry the heat.", "Half of the heat is carried by phonons below 64 cm⁻¹, and nine tenths below 544, in a spectrum that reaches 994 and whose widest gap runs from 801 to 915. Half is carried by free paths of over 0.85 nm, in modes that hold 4.4% of the heat capacity. Half is carried by phonons that are faster than 1.8 km/s, and half by those that live longer than 0.53 ps. These medians follow whichever modes still carry the heat, so more scattering can raise them. Those figures are of the mean over directions. In the worst one, half of the heat is carried by modes that hold 0.62% of the heat capacity, and the carriers' velocities have a median component that way of 0.97 km/s, and their lifetimes a median of 1.2 ps. In the best, those are 3.6%, 1.9 km/s and 0.44 ps.", "By frequency, in steps of 100 cm⁻¹ from zero, the shares of the heat are 61, 14, 5, 4, 3, 7 and 2%, with 5% above 700. By branch, counted from the lowest at each wavevector, the first 6 carry 15, 10, 21, 5, 2 and 4%, and the other 30 together 43%.", "These are the 8 modes with the largest shares of the heat on this mesh of 770 wavevectors, each with its number of equivalent wavevectors, its frequency, speed and lifetime, and their joint share: branch 3 at q = (0, 1/11, 1/7), ×4, 32 cm⁻¹, 4.6 km/s, 2.0 ps, 2.3%; branch 3 at q = (1/5, 1/11, −1/7), ×4, 32 cm⁻¹, 4.5 km/s, 1.5 ps, 1.7%; branch 1 at q = (0, 1/11, 0), ×2, 8 cm⁻¹, 1.9 km/s, 18 ps, 1.6%; branch 3 at q = (0, 1/11, 0), ×2, 30 cm⁻¹, 5.0 km/s, 2.0 ps, 1.3%; branch 3 at q = (1/5, 1/11, 0), ×4, 34 cm⁻¹, 4.5 km/s, 1.2 ps, 1.3%; branch 3 at q = (1/5, 1/11, −2/7), ×4, 35 cm⁻¹, 3.9 km/s, 1.9 ps, 1.2%; branch 3 at q = (1/5, 0, 0), ×2, 17 cm⁻¹, 2.4 km/s, 5.7 ps, 1.1%; branch 3 at q = (0, 0, 1/7), ×2, 17 cm⁻¹, 2.2 km/s, 6.4 ps, 1.1%. The modes nearest Γ also stand for the longer waves that the mesh misses, so their shares, and those of the lowest frequencies, depend on the mesh. The four-phonon rates are sampled at random, so the lifetime and share of a mode that is scattered mostly that way can be far off.", "It would be 57% higher without four-phonon scattering, the same with one isotope of each element, and 1% lower by relaxation times, which treat every collision as resisting the flow. Tunnelling between modes gives 55% of it, or 0.41 W/(m K), which is left out of the shares of the heat above. Our own correction for the longest sound waves, which phono3py's mesh samples poorly, gives 3% of the conductivity. In grains of 100 nm, whose walls scatter every phonon, it is 0.74 W/(m K), or 99% as much. That includes 0.41 W/(m K) of tunnelling, which was calculated again with the walls' scattering added to the modes' widths. Of the heat in those grains, tunnelling aside, half is carried below 66 cm⁻¹ and nine tenths below 549, and the lowest three branches carry 44%. With tunnelling, the conductivity within such a grain is 0.49 W/(m K) along a, 1.27 along b and 0.38 along c. Tunnelling isn't calculated again for the mean values without four-phonon scattering and with one isotope of each element, but is held at 0.41 W/(m K).", "By the fitted force constants, the lowest optical mode at Γ is 49 cm⁻¹, with 99% of its kinetic energy on O (90% on O3); and the lowest mode of the waves that double the cell, at q = (0, 0, 1/2), is 26 cm⁻¹, moving the atoms mostly along a, with 43% of its kinetic energy on Au, 31% on Se and 26% on O (13% on O3). Under 40 cm⁻¹ the fit can be off by tens of cm⁻¹, and can hide a weak instability. A mode can be low because its atoms are heavy, so these shares needn't show which atom is held most loosely.", "At 600 K its phonons are strongly damped. Heat then also shifts their frequencies, which is left out, and can change the value by a third or more. The widths and the four-phonon share may be too high, and the conductivity too low, since the crystal has stiff bonds, with phonons up to 994 cm⁻¹, and where such bonds swing, as in a molecular ion, this method can overstate four-phonon scattering.", "A separate calculation of its harmonic spectrum, by frozen waves, found no imaginary mode at its own wavevectors."]}, "run_times": {"this_property": ["Drawing of randomly displaced supercells: 2 s on 4 vCPUs (AMD EPYC).", "r²SCAN single point, 98 runs: from 9 s (48 atoms, 2×2×2 k-mesh) to 30 s (60 atoms, 12 k-points) on 16 vCPUs, summing to 26 min.", "r²SCAN single point, 24 runs (36 atoms, 12 k-points): 23 to 40 s each on 4 vCPUs (AMD EPYC), summing to 13 min.", "r²SCAN DFPT permittivity and Born charges with their ground state (12 atoms, 100 k-points, further k-points of its own for the field's response): 41 s on 16 vCPUs (AMD EPYC).", "phono3py and FourPhonon, phonon Boltzmann transport with three-phonon scattering and randomly sampled four-phonon processes, after a fit of force constants to given forces (12 atoms, 770 three-phonon q-points): 5.4 min on 16 vCPUs (AMD EPYC).", "Together these used 9.3 vCPU-hours."]}}